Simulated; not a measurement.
{"formula": "Cd3ZnO4", "space_group": "P-43m", "property": "Seebeck coefficient against doping and temperature", "of": {"carriers": "electrons"}, "method": {"name": "Boltzmann equation at a constant relaxation time, on HSE06's bands with spin–orbit coupling, as our own script fitted them to its levels and r²SCAN's", "program": "The DFT code and BoltzTraP2 26.3.1", "known_error": "In our tests on 16 doped crystals with gaps under 1 eV in r²SCAN, it missed 66 measured coefficients by 20 μV/K in the median, and nine in ten by under 70."}, "notes": ["BoltzTraP2 interpolated the bands from 81 k-points that symmetry leaves distinct, and misses further points near the edges by about 1 meV.", "Each mass is that of one parabolic band with as many electrons and the same conductivity or Seebeck coefficient.", "While one sign of carrier conducts, the coefficient depends on how the relaxation time changes with energy, and not on its length. The second set of values has scattering in proportion to the density of states, which in doped crystals missed measurements by more, nearly always falling short, and sometimes had the wrong sign.", "The highest power factor is sought among the dopings of 10¹⁷ to 10²¹ per cm³ that give the coefficient the carriers' own sign, and leave the Fermi level within 0.5 eV of the gap.", "Doping only moves the Fermi level in the static crystal's bands, which is crude at 10²¹ per cm³. Phonon drag and polarons are left out, and whether the crystal can be so doped or so heated isn't calculated.", "The remaining notes are on the crystal's structure and ground state.", "The gap of an oxide of Zn, Cd, In or tetravalent Sn in r²SCAN is often half the real one."], "caution": "Some of these results are doubtful; see the notes after them.", "structure": {"cell": {"a": 4.935}, "sites": [["Cd", "3c", 0, 0.5, 0.5], ["Zn", "1a", 0, 0, 0], ["O", "4e", 0.2317, 0.2317, 0.2317]], "relaxed_in": "r²SCAN", "starting_structure": "a calculated one from the Alexandria database"}, "values": {"net_doping_per_cm3": [1e+18, 1e+19, 1e+20, 1e+21], "seebeck_coefficient_microvolt_per_K": {"300 K": [-271, -106, -29, null], "600 K": [-363, -179, -58, null], "900 K": [-420, -230, -86, null]}, "seebeck_coefficient_with_scattering_by_density_of_states_microvolt_per_K": {"300 K": [-220, -68, -11, null], "600 K": [-307, -127, -24, null], "900 K": [-359, -172, -40, null]}, "conductivity_over_relaxation_time_1e18_per_ohm_m_s": {"300 K": [0.15, 1.4, 11, null], "600 K": [0.14, 1.4, 11, null], "900 K": [0.13, 1.3, 11, null]}, "undoped_seebeck_coefficient_microvolt_per_K": {"900 K": -506}, "undoped_seebeck_coefficient_with_scattering_by_density_of_states_microvolt_per_K": {"900 K": -625}, "undoped_conductivity_over_relaxation_time_1e18_per_ohm_m_s": {"900 K": 0.0065}, "undoped_carriers_of_each_sign_per_cm3": {"900 K": 4.4e+16}, "fermi_level_above_the_conduction_band_bottom_eV": {"300 K": [-0.01, 0.09, 0.37, null], "600 K": [-0.09, 0.06, 0.36, null], "900 K": [-0.18, 0.02, 0.34, null]}, "conductivity_mass_in_electron_masses": {"300 K": [0.18, 0.2, 0.26, null], "600 K": [0.2, 0.21, 0.26, null], "900 K": [0.21, 0.22, 0.27, null]}, "seebeck_mass_in_electron_masses": {"300 K": [0.17, 0.18, 0.21, null], "600 K": [0.18, 0.18, 0.21, null], "900 K": [0.19, 0.19, 0.22, null]}, "highest_power_factor_over_relaxation_time_1e10_W_per_m_K2_s": {"300 K": 1.6, "600 K": 4.6, "900 K": 8.3}, "doping_at_that_power_factor_per_cm3": {"300 K": 6e+18, "600 K": 2e+19, "900 K": 4e+19}, "seebeck_coefficient_at_that_power_factor_microvolt_per_K": {"300 K": -133, "600 K": -132, "900 K": -131}, "gap_of_these_bands_eV": 1.21}, "ground_state": {"method": "r²SCAN", "program": "dft", "energy_above_hull_meV_per_atom": 85, "magnetic_order": "none"}, "notes_on_the_results": {"notes": ["The bands are r²SCAN's, corrected by a fit to HSE06's own levels at 46 k-points. Near the edges the fit misses a point that is left out of it by about 2 meV, on average.", "The bands have a gap of 1.21 eV, against a gap of 0.17 eV in r²SCAN with spin–orbit coupling.", "Within 0.3 eV of their bottom, the conduction bands have minima at Γ (one valley).", "The undoped values hang on the gap, and the coefficient above all on the assumption that electrons and holes have the same relaxation time. At 900 K they hold only for a perfect crystal, since a real one's defects can outnumber so few carriers. At 300 and 600 K the gap is too wide for the sums to give them.", "A null Seebeck coefficient at one doping is where the Fermi level would lie over 0.5 eV beyond the gap, which wasn't calculated.", "The remaining notes are on the crystal's structure and ground state.", "Another structure of this formula, one from Alexandria in space group Pmn2_1, lies 22 meV per atom below the crystal."]}, "run_times": {"this_property": ["r²SCAN+SOC single point with band energies, 2 runs (8 atoms, 256 k-points): 9 s (bands at 58 k-points) and 11 s (bands at 28 k-points) on 16 vCPUs (AMD EPYC).", "r²SCAN+SOC single point with band energies, 4 runs (8 atoms, 256 k-points): from 18 s (bands at 8 k-points) to 21 s (bands at 7 k-points) on 4 vCPUs (AMD EPYC), summing to 78 s.", "Gaussian-process model of a hybrid's correction to the bands, 3 runs: 1 to 2 s each on 4 vCPUs (AMD EPYC), summing to 5 s.", "HSE06+SOC single point with band energies, 2 runs (8 atoms, 32 k-points, light settings): 55 s (bands at 22 k-points) and 58 s (bands at 18 k-points) on 16 vCPUs (AMD EPYC).", "BoltzTraP2, band interpolation and Boltzmann transport (8 atoms, 18 bands, 81 irreducible k-points): 8 s on 4 vCPUs (AMD EPYC).", "BoltzTraP2, band interpolation and search for valleys (8 atoms, 18 bands, 81 irreducible k-points): 3 s on 4 vCPUs (AMD EPYC).", "Together these used 42 vCPU-minutes."]}}